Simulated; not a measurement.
{"formula": "Sr3MgRu2O9", "space_group": "P-3m1", "property": "magnetic ground state among collinear orders", "method": {"name": "r²SCAN", "program": "dft", "known_error": "On insulators without a U in our tests, it told rightly whether a magnet has a net moment or is an antiferromagnet in 124 of 135, missed measured ordered moments by 0.4 μB on average, and gave an order to 9 of 22 that really have none. Its competing phases and elements may have used any of our builds. Put on one zero, their energies agreed within 0.13 meV per atom in nine of ten, but about one magnetic run in fifty ended in another state."}, "notes": ["The moments are spins alone, and a site's is that within a sphere whose radius is about 0.4 of its atom's shortest bond. That holds only a third to three quarters of a 4d or 5d ion's spin.", "A label such as O2 counts that element's sites, in the structure's order."], "caution": "Some of these results are doubtful; see the notes after them.", "values": {"magnetic_order": "antiferromagnetic", "kind_of_order_is_decided_in_this_method": true, "net_moment_μB_per_formula_unit": 0.0, "site_moments_μB": {"Ru": [1.39, -1.39], "O2": [0.15, -0.15]}, "list_of_orders": [{"order": "the ground state's order (spins opposed in all of the Ru–Ru pairs at 4.01 Å and all at 5.49 Å)", "energy_meV_per_magnetic_atom": -152}, {"order": "spins opposed in 2/3 of the Ru–Ru pairs at 4.01 Å and 2/3 at 5.49 Å", "energy_meV_per_magnetic_atom": -128}, {"order": "spins opposed in 2/3 of the Ru–Ru pairs at 4.01 Å and 1/3 at 5.49 Å", "energy_meV_per_magnetic_atom": -115}, {"order": "spins opposed in all of the Ru–Ru pairs at 4.01 Å and none at 5.49 Å", "energy_meV_per_magnetic_atom": -113}, {"order": "parallel spins", "energy_meV_per_magnetic_atom": 0}]}, "structure": {"cell": {"a": 5.562, "c": 6.815}, "sites": [["Sr", "1a", 0, 0, 0], ["Sr", "2d", "1/3", "2/3", 0.3371], ["Mg", "1b", 0, 0, 0.5], ["Ru", "2d", "1/3", "2/3", 0.8288], ["O", "3e", 0.5, 0, 0], ["O", "6i", 0.1713, 0.8287, 0.6727]], "relaxed_in": "r²SCAN", "starting_structure": "a calculated one from the Alexandria database"}, "ground_state": {"method": "r²SCAN", "program": "dft", "energy_above_hull_meV_per_atom": 0}, "notes_on_the_results": {"notes": ["By their coarse meshes of k-points, the list's energies can be several meV off.", "Spins are opposed in all of the Ru–Ru pairs at 3.97 Å and in all at 5.51 Å. The spins form alternating (001) layers, 2.3 to 4.5 Å apart. The pairs that O bridges at over 140° are Ru–O–Ru at 3.97 Å (180°), all opposed.", "This is the lowest state found from nine collinear starts. The list's distances and energies, per Ru, are from rougher runs with fewer k-points, on the structure relaxed from parallel spins. With the two compared states relaxed and with the full k-points, this state lies 161 meV per Ru below parallel spins. The list leaves out further states, from −90 up.", "Without a U, the gap in r²SCAN of a compound with moments on an open d shell can be several times too narrow.", "The ground state leaves out spin–orbit coupling, which is strong on Ru, and can change or remove the moments, and with them the order and any gap."]}}